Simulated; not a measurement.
{"formula": "GaNbO4", "space_group": "Pnc2", "property": "lattice thermal conductivity", "of": {"temperature_K": 600}, "method": {"name": "the phonons' Boltzmann equation with three-phonon, four-phonon and isotope scattering, and wave-like tunnelling between branches, on forces from r²SCAN", "program": "The DFT code, phono3py 4.13 and FourPhonon 1.3, with our own scripts for the force constants", "known_error": "In our test of r²SCAN near 300 K on 7 crystals with such strongly damped phonons, it was typically a factor of 1.4 from the measured value, and mostly too low."}, "notes": ["The crystal is taken as perfectly ordered, and any mixing of its elements on one kind of site, as in a solid solution, would usually lower the conductivity, and greatly if their masses differ widely.", "The conductivity is a mean over directions, for the perfect lattice as it is at 0 K, whether or not that survives to this temperature.", "The force constants were fitted to the forces in 118 randomly displaced supercells, with Born charges found by perturbation theory with r²SCAN.", "The strongest bonds set the cubic forces' share, which says little of a loosely held atom.", "The carriers' medians are weighted by the heat that each mode carries, and that of the free path needn't be the product of the other two. These medians follow whichever modes still carry the heat, so more scattering can raise them.", "Branches are counted from the lowest at each wavevector.", "The phonons' mesh has 729 wavevectors, and a listed mode's share of the heat is that of all its equivalent wavevectors together. The modes nearest Γ also stand for the longer waves that the mesh misses, so their shares, and those of the lowest frequencies, depend on the mesh.", "Tunnelling between branches is in the conductivity, and is left out of the shares of the heat and of the medians.", "An element's sites are numbered in the order in which the structure lists them.", "Wavevectors q are in the reciprocal axes of the conventional cell.", "The remaining notes are on the crystal's structure and ground state.", "In a wide-gap oxide of Ti, V, Nb, Ta, Mo or W, the gap in r²SCAN is typically 0 to 15% below the measured edge of absorption, by our tests."], "caution": "Some of these results are doubtful; see the notes after them.", "values": {"conductivity_W_per_m_K": 3.0, "conductivity_by_axis_W_per_m_K": {"a": 3.5, "b": 3.2, "c": 2.2}, "isotopically_pure_conductivity_W_per_m_K": 3.0, "conductivity_in_100_nm_grains_W_per_m_K": 2.6, "conductivity_by_axis_within_one_100_nm_grain_W_per_m_K": {"a": 3.1, "b": 2.8, "c": 2.0}, "frequency_below_which_heat_is_carried_in_100_nm_grains_cm-1": {"50%": 95, "90%": 432}, "percent_of_heat_by_the_lowest_three_branches_in_100_nm_grains": 61, "lattice_thermal_diffusivity_mm2_per_s": 0.84, "isochoric_heat_capacity_MJ_per_m3_K": 3.57, "heat_carriers": {"median_free_path_nm": 6.7, "median_speed_km_per_s": 3.3, "median_lifetime_ps": 1.8, "percent_of_heat_capacity_that_carries_half_the_heat": 0.68}, "frequency_below_which_heat_is_carried_cm-1": {"50%": 83, "90%": 366}, "percent_of_heat_by_frequency_cm-1": {"0 to 100": 60, "100 to 200": 19, "200 to 300": 8, "300 to 400": 4, "400 to 500": 3, "500 to 600": 2, "over 600": 4}, "percent_of_heat_by_branch": {"1": 15, "2": 24, "3": 29, "4": 3, "5": 2, "6": 2, "7 to 36": 24}, "modes_that_carry_the_most_heat": [{"branch": 3, "at": "q = (0, 1/9, 0)", "equivalent_wavevectors": 2, "frequency_cm-1": 61, "speed_km_per_s": 7.4, "lifetime_ps": 13, "percent_of_heat": 6.2}, {"branch": 3, "at": "q = (1/9, 0, 0)", "equivalent_wavevectors": 2, "frequency_cm-1": 58, "speed_km_per_s": 7.3, "lifetime_ps": 10, "percent_of_heat": 4.5}, {"branch": 3, "at": "q = (1/9, 1/9, 0)", "equivalent_wavevectors": 4, "frequency_cm-1": 83, "speed_km_per_s": 7.1, "lifetime_ps": 4.5, "percent_of_heat": 3.2}, {"branch": 3, "at": "q = (0, 0, 1/9)", "equivalent_wavevectors": 2, "frequency_cm-1": 45, "speed_km_per_s": 6.6, "lifetime_ps": 10, "percent_of_heat": 3.1}, {"branch": 2, "at": "q = (1/9, 0, 1/9)", "equivalent_wavevectors": 4, "frequency_cm-1": 40, "speed_km_per_s": 3.9, "lifetime_ps": 13, "percent_of_heat": 2.7}, {"branch": 2, "at": "q = (1/9, 0, 0)", "equivalent_wavevectors": 2, "frequency_cm-1": 31, "speed_km_per_s": 4.0, "lifetime_ps": 17, "percent_of_heat": 2.3}, {"branch": 1, "at": "q = (0, 1/9, 1/9)", "equivalent_wavevectors": 4, "frequency_cm-1": 34, "speed_km_per_s": 3.3, "lifetime_ps": 15, "percent_of_heat": 2.2}, {"branch": 2, "at": "q = (1/9, 1/9, 0)", "equivalent_wavevectors": 4, "frequency_cm-1": 41, "speed_km_per_s": 3.5, "lifetime_ps": 12, "percent_of_heat": 2.1}], "heat_capacity_weighted_anharmonic_linewidth_percent_of_frequency": 6.8, "cubic_forces_at_classical_thermal_displacements_percent_of_harmonic": 19, "four_phonon_percent_of_heat_carrying_phonons_scattering": 11, "tunnelling_percent_of_conductivity": 32}, "structure": {"cell": {"a": 4.913, "b": 4.657, "c": 5.58}, "sites": [["Ga", "2a", 0, 0, 0], ["Nb", "2b", 0.5, 0, 0.3658], ["O", "4c", 0.1809, 0.2295, 0.2783], ["O", "4c", 0.3248, 0.7241, 0.5569]], "relaxed_in": "r²SCAN", "starting_structure": "a calculated one from the Alexandria database"}, "ground_state": {"method": "r²SCAN", "program": "dft", "energy_above_hull_meV_per_atom": 22, "magnetic_order": "none"}, "notes_on_the_results": {"notes": ["The conductivity would be 9% higher without four-phonon scattering, and unchanged in the relaxation-time approximation.", "Our own correction for the longest sound waves, which phono3py's mesh samples poorly, gives 11% of the conductivity.", "The grains' walls are taken to scatter every phonon. The conductivity in grains includes 0.95 W/(m K) of tunnelling, which was calculated again with the walls' scattering added to the modes' widths. The values by axis within one grain include tunnelling.", "Tunnelling isn't calculated again for the mean values without four-phonon scattering and with one isotope of each element, but is held at 0.95 W/(m K).", "By the fitted force constants, the lowest optical mode at Γ is 122 cm⁻¹, moving the atoms mostly along b, with 61% of its kinetic energy on Ga and 30% on Nb; and the lowest mode of the waves that double the cell, at q = (0, 0, 1/2), is 70 cm⁻¹, with 45% of its kinetic energy on Nb, 37% on Ga and 18% on O (11% on O1). A mode can be low because its atoms are heavy, so these shares needn't show which atom is held most loosely.", "At 600 K its phonons are strongly damped. Heat then also shifts their frequencies, which is left out, and can change the value by a third or more.", "A separate calculation of its harmonic spectrum, by frozen waves, found no imaginary mode at its own wavevectors.", "The remaining notes are on the crystal's structure and ground state.", "The crystal lies 22 meV per atom above another structure of this formula, one from the Materials Project in space group C2/m."]}, "run_times": {"this_property": ["Drawing of randomly displaced supercells: 1 s on 4 vCPUs (Intel Xeon).", "r²SCAN single point, 40 runs: from 7 s (60 atoms, 9 k-points) to 13 s (60 atoms, 2×2×2 k-mesh) on 16 vCPUs, summing to 6.2 min.", "r²SCAN single point, 82 runs: from 11 s (36 atoms, 2×2×2 k-mesh) to 32 s (60 atoms, 6 k-points) on 4 vCPUs (AMD EPYC), summing to 24 min.", "r²SCAN DFPT permittivity and Born charges with their ground state (12 atoms, 72 k-points, further k-points of its own for the field's response): 9 s on 16 vCPUs (AMD EPYC).", "phono3py and FourPhonon, phonon Boltzmann transport with three-phonon scattering and randomly sampled four-phonon processes, after a fit of force constants to given forces (12 atoms, 729 three-phonon q-points): 3.4 min on 16 vCPUs (Intel Xeon).", "Together these used 4.2 vCPU-hours."]}}